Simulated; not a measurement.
{"formula": "TaMn2Ga5", "space_group": "I4/mmm", "property": "magnetic ground state among collinear orders", "method": {"name": "r²SCAN", "program": "dft", "known_error": "On metals of V to Ni other than oxides and halides in our tests, it told rightly whether a magnet has a net moment or is an antiferromagnet in 82 of 96, made strong magnets' net moments 14% too large on average, and gave moments to 13 of 22 that have no magnetic order. Its competing phases and elements may have used any of our builds. Put on one zero, their energies agreed within 0.13 meV per atom in nine of ten, but about one magnetic run in fifty ended in another state."}, "notes": ["The moments are spins alone, and a site's is that within a sphere whose radius is about 0.4 of its atom's shortest bond.", "A label such as Ga2 counts that element's sites, in the structure's order.", "The values with spin–orbit coupling rest on a further run, with no atom moved and the spins started along c. All the others leave it out.", "Moments that are too large can reverse the polarisation's sign, as they do in iron.", "In our tests r²SCAN made most magnetic metals' net moments too large, a few by over half. A weak moment can be several times too large, and even a large one may not be real."], "caution": "Some of these results are doubtful; see the notes after them.", "structure": {"cell": {"a": 3.851, "c": 15.859}, "sites": [["Ta", "2a", 0, 0, 0], ["Mn", "4e", 0, 0, 0.2461], ["Ga", "2b", 0, 0, 0.5], ["Ga", "8g", 0, 0.5, 0.1353]], "relaxed_in": "r²SCAN", "starting_structure": "a calculated one from the Alexandria database"}, "values": {"magnetic_order": "ferromagnetic", "kind_of_order_is_decided_in_this_method": true, "net_moment_μB_per_formula_unit": 6.02, "magnetisation_T": 0.6, "site_moments_μB": {"Mn": 3.16, "Ga2": -0.07}, "spin_polarisation_at_fermi_level_percent": -5, "with_spin_orbit": {"sizes_of_spin_moments_μB": {"Mn": 3.12}, "net_spin_moment_μB_per_formula_unit": 5.9}, "without_it_on_the_same_k_points": {"sizes_of_spin_moments_μB": {"Mn": 3.12}, "net_spin_moment_μB_per_formula_unit": 5.91}, "list_of_orders": [{"order": "parallel spins", "energy_meV_per_magnetic_atom": 0}, {"order": "spins opposed in none of the Mn–Mn pairs at 2.73 Å and half at 7.75 Å", "energy_meV_per_magnetic_atom": 9.0}, {"order": "spins opposed in none of the Mn–Mn pairs at 2.73 Å and all at 7.75 Å", "energy_meV_per_magnetic_atom": 19.7}, {"order": "spins opposed in 1/4 of the Mn–Mn pairs at 2.73 Å and all at 7.75 Å", "energy_meV_per_magnetic_atom": 43}, {"order": "spins opposed in all of the Mn–Mn pairs at 2.73 Å and none at 7.75 Å", "energy_meV_per_magnetic_atom": 209}]}, "ground_state": {"method": "r²SCAN", "program": "dft", "energy_above_hull_meV_per_atom": 62}, "notes_on_the_results": {"notes": ["By their coarse meshes of k-points, the list's energies can be several meV off.", "The polarisation is averaged over about 0.1 eV, and is negative since it favours the minority spin.", "This is the lowest state found from 11 collinear starts. The list's distances and energies, per Mn, are from rougher runs with fewer k-points, on the structure relaxed from parallel spins. With the two compared states relaxed and with the full k-points, the best other state of short period (spins opposed in none of the pairs at 2.73 Å and all at 7.75 Å) lies 13.5 meV per Mn higher. An order that turns over less often, as with two layers up and two down, or unevenly, as with one spin in four, lies closer to parallel spins, at +4.8 meV per Mn with the full k-points, but isn't counted as the best other state. The list leaves out further states, from +71 up."]}}